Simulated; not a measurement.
{"formula": "ThCl4", "space_group": "I4_1/amd", "property": "band gap", "method": {"name": "HSE06, without phonons or spin–orbit coupling, but for the values that name the coupling", "program": "dft", "known_error": "In our tests on ten ionic halides to which it gave 4 to 6 eV, HSE06 was 1.1 to 2.6 eV narrower than the measured band gap."}, "notes": ["HSE06's band edges were sought on its k-mesh, at points where the ground state's bands lie at or near their edges, and where its own levels pointed to a narrower gap. So a place that symmetry doesn't fix is usually taken from those bands, and is only rough.", "The change that spin–orbit coupling makes to the gap is from HSE06 made self-consistent with it.", "Coordinates of k are in the reciprocal axes of the conventional cell.", "The remaining notes are on the crystal's structure and ground state.", "A real form can lie above another if it is made at high pressure or temperature. DFT can also misrank two forms, as r²SCAN puts rutile above anatase, and hcp Co above bcc."], "structure": {"origin_choice": 2, "cell": {"a": 8.508, "c": 7.46}, "sites": [["Th", "4a", 0, 0.75, 0.125], ["Cl", "16h", 0, 0.0629, 0.2024]], "relaxed_in": "r²SCAN+rVV10", "starting_structure": "a measured one from the Crystallography Open Database"}, "values": {"band_gap_eV": 5.32, "gap_type": "indirect", "valence_top_at": "Γ", "conduction_bottom_at": "near k = (0.33, 0.33, 0)", "least_direct_gap_eV": 5.39, "least_direct_gap_at": "Γ", "band_gap_with_spin_orbit_eV": 5.31, "least_direct_gap_with_spin_orbit_eV": 5.4}, "ground_state": {"method": "r²SCAN+rVV10", "program": "dft", "energy_above_hull_meV_per_atom": 14, "band_gap_eV": 4.2, "band_gap_with_spin_orbit_eV": 4.07, "magnetic_order": "none"}, "notes_on_the_results": {"notes": ["The remaining notes are on the crystal's structure and ground state.", "The crystal lies 14 meV per atom above another structure of this formula, one from the Materials Project in space group I4_1/a."]}, "run_times": {"this_property": ["HSE06 single point with band energies, 2 runs (10 atoms, 3×3×3 k-mesh): 13 s (bands at 1 k-point) and 15 s (bands at 5 k-points) on 16 vCPUs (AMD EPYC).", "HSE06 single point (10 atoms, 3×3×3 k-mesh): 10 s on 16 vCPUs (AMD EPYC).", "HSE06+SOC single point (10 atoms, 3×3×3 k-mesh): 42 s on 16 vCPUs (AMD EPYC).", "Together these used 21 vCPU-minutes."]}}